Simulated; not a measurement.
{"formula": "Ra2TcF8", "space_group": "C2/m", "property": "relaxed structure and formation energy", "method": {"name": "r²SCAN", "program": "dft", "known_error": "On oxides and halides in our tests, it missed measured formation enthalpies by 0.07 eV per atom and volumes by 1% on average."}, "notes": ["A learned potential took the relaxation's first steps, and DFT finished it. No distortion of lower symmetry was looked for, except any that an order of spins or orbitals brings, so the crystal may be unstable against one.", "The values with spin–orbit coupling rest on a further run, with no atom moved and the spins started along c. All the others leave it out.", "The hull is built from a list of measured and predicted phases of these elements, in the same method. Most of those were relaxed by a learned potential and then loosely by DFT, which in a few left the potential's cell as it was.", "In our tests the cohesive energies of 22 transition metals missed by 0.4 eV per atom on average, and a compound carries its elements' errors in proportion.", "The density takes Tc's mass number as 98.", "A label such as F1 counts that element's sites, in the structure's order.", "The formation energy is relative to bcc Ra, hcp Tc and F₂ molecules.", "Our list of phases has no other structure of this formula, so none was compared.", "Nearly all the compounds of Ra from which the hull is built are copies of like elements' compounds, so a missing competing phase is likelier than usual.", "r²SCAN can choose the wrong magnetic order, or give one to a crystal that really has none."], "caution": "Some of these results are doubtful; see the notes after them.", "structure": {"cell": {"a": 10.961, "b": 8.169, "c": 5.063, "beta": 109.25}, "sites": [["Ra", "4i", 0.3337, 0, 0.6411], ["Tc", "2a", 0, 0, 0], ["F", "4i", 0.1088, 0, 0.7701], ["F", "4i", 0.4114, 0, 0.1946], ["F", "8j", 0.1142, 0.166, 0.2352]], "relaxed_in": "r²SCAN", "before_relaxation": {"source": "a guess, made by putting other elements into another crystal's structure, with its cell estimated from like compounds, by learned potentials and a fit to DFT's volumes", "space_group": "C2/m", "cell": {"a": 10.947, "b": 8.092, "c": 5.028, "beta": 111.68}, "sites": [["Ra", "4i", 0.3283, 0, 0.6224], ["Tc", "2a", 0, 0, 0], ["F", "4i", 0.1228, 0, 0.8172], ["F", "4i", 0.4097, 0, 0.1879], ["F", "8j", 0.113, 0.1761, 0.2686]]}}, "values": {"formation_energy_eV_per_atom": -3.383, "energy_above_hull_meV_per_atom": 0, "cohesive_energy_eV_per_atom": 4.86, "band_gap_eV": 2.69, "gap_is_direct": false, "least_direct_gap_eV": 3.82, "density_g_per_cm3": 5.45, "volume_Å3_per_atom": 19.45, "magnetic_order": "ferromagnetic", "kind_of_order_is_decided_in_this_method": false, "net_moment_μB_per_formula_unit": 3.0, "formation_energy_with_spin_orbit_eV_per_atom": -3.381, "band_gap_with_spin_orbit_eV": 2.66, "dimensions_of_bonding": 3, "is_polar": false, "nearest_neighbours_Å": {"Tc–F": 1.92, "Ra–F": 2.64}, "neighbours": {"Ra": "8 F at 2.64 to 2.93 Å [RaF₈ triangular dodecahedron]", "Tc": "6 F (2 at 1.92 and 4 at 1.96 Å) [TcF₆ octahedron]", "F1": "1 Tc at 1.92 Å and 1 Ra at 2.75 Å", "F2": "3 Ra (1 at 2.64, 1 at 2.65 and 1 at 2.67 Å)", "F3": "1 Tc at 1.96 Å and 2 Ra at 2.82 and 2.93 Å"}, "lowest_mixture_of_other_formulas": [{"formula": "RaTcF6", "space_group": "R-3m", "share_of_atoms": 0.727, "formation_energy_eV_per_atom": -3.121, "structure_is_by_analogy": true}, {"formula": "RaF2", "space_group": "Fm-3m", "share_of_atoms": 0.273, "formation_energy_eV_per_atom": -4.072}], "energy_above_that_mixture_meV_per_atom": -3}, "notes_on_the_results": {"notes": ["Another state ties with parallel spins, which are shown by convention.", "The lowest orders that were compared lie within 1 meV per magnetic atom of each other, so in this method the crystal would order only below about 10 K, if at all, unless other pairs of spins couple more strongly.", "Through its 8 F, Ra shares edges with 4 Ra and 1 Tc, and corners with 2 Ra and 3 Tc. Through its 6 F, Tc shares edges with 2 Ra, and corners with 6 Ra.", "Technetium and radium have no stable isotopes, so this crystal is radioactive.", "The magnetic order is undecided, since the lowest states are too close to rank with confidence.", "The band gap runs from the top of the valence bands at the zone-boundary point k = (1, 0, 0) in the majority spin to the bottom of the conduction bands at the zone-boundary point k = (1, 0, 0) in the other. The least direct gap within one spin lies at the zone-boundary point k = (0.5, 0.5, −0.5). Here k is in the reciprocal axes of the conventional cell.", "Without a U, the gap in r²SCAN of a compound with moments on an open d shell can be several times too narrow."]}, "run_times": {"relaxation_and_ground_state": ["The learned potential PET-MAD, first guess at the structure, which DFT may not use (11 atoms): 13 s on 4 vCPUs (AMD EPYC).", "r²SCAN single point, 9 runs: from 17 s (11 atoms, 32 k-points, light settings) to 44 s (22 atoms, 16 k-points, spin-polarised, light settings) on 4 vCPUs (Intel Xeon), summing to 5.0 min.", "r²SCAN single point, 5 runs (spin-polarised): from 8 s (22 atoms, 16 k-points, light settings) to 1.7 min (22 atoms, 112 k-points) on 16 vCPUs, summing to 3.5 min.", "r²SCAN relaxation (11 atoms, 45 k-points, spin-polarised, 10 steps): 74 s on 16 vCPUs (Intel Xeon).", "r²SCAN single point with band energies, 2 runs (11 atoms, 224 k-points, spin-polarised): 20 s (bands at 78 k-points) and 44 s (bands at 40 k-points) on 16 vCPUs.", "r²SCAN single point with band energies (11 atoms, 32 k-points, bands at 16 k-points, spin-polarised): 52 s on 4 vCPUs (Intel Xeon).", "r²SCAN+SOC single point with band energies (11 atoms, 32 k-points, bands at 16 k-points): 60 s on 16 vCPUs (Intel Xeon).", "Together these used 2.2 vCPU-hours."]}}